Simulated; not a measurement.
{"formula": "GeAsSe", "space_group": "Pnna", "property": "pair of antisites", "of": {"defect": "As and Ge on each other's sites", "charge": 0}, "method": {"name": "r²SCAN+rVV10 supercell, relaxed in a fixed cell", "program": "dft", "known_error": "It wasn't checked against measurement; in seven tests a larger cell changed it by up to 0.34 eV, and may change it by more where the two atoms aren't neighbours or leave their sites."}, "notes": ["Two nearby atoms of unlike elements, from among As and Ge, were exchanged in a supercell of 72 atoms that repeats every 10.2 Å, and all atoms were relaxed in the fixed cell.", "Only the neutral defect was calculated, though in a crystal with a gap a charged one may cost less.", "An element's sites are numbered in the order in which the structure lists them.", "The remaining notes are on the crystal's structure and ground state.", "The gap in r²SCAN+rVV10 is typically 20 to 30% too narrow, by our tests."], "values": {"energy_to_exchange_two_nearby_atoms_eV": 1.13}, "structure": {"cell": {"a": 5.085, "b": 10.188, "c": 11.907}, "sites": [["Ge", "4c", 0.25, 0, 0.2343], ["Ge", "4d", 0.7052, 0.25, 0.25], ["As", "8e", 0.0785, 0.5855, 0.8688], ["Se", "8e", 0.0716, 0.6566, 0.39]], "relaxed_in": "r²SCAN+rVV10", "starting_structure": "a measured one from the Crystallography Open Database"}, "ground_state": {"method": "r²SCAN+rVV10", "program": "dft", "energy_above_hull_meV_per_atom": 0, "magnetic_order": "none"}, "notes_on_the_results": {"notes": ["The cheapest pair is As–Ge2 (2.45 Å), whose exchange takes 1.13 eV.", "The mean distance to the atoms that were nearest to each site goes from 2.46 to 2.53 Å with Ge on As's site (1 Ge and 2 As) and from 2.42 to 2.45 Å with As on Ge2's site (1 Ge, 1 As and 2 Se, which end at 2.37 to 2.56 Å).", "The crystal's gap in r²SCAN+rVV10 is 1.81 eV, and the swap leaves no level deep in it, and no free electrons or holes. Its filled levels lie up to about 0.1 eV above the valence band.", "A learned potential (PET-OMat) gave DFT its first guesses, and found no other low minimum by pushing the atoms around this pair, leaving aside any in which it goes back. Also relaxed: As–Ge1 (2.47 Å), 0.05 eV higher."]}, "run_times": {"this_property": ["The learned potential PET-OMat, relaxations of a supercell with an antisite pair (72 atoms, 2 defect positions): 68 s on 16 vCPUs (Intel Xeon).", "r²SCAN+rVV10 relaxation in a fixed cell, 3 runs (72 atoms, 4 k-points): from 4 s (5 steps) to 5 s (6 steps) on one H100 GPU, summing to 14 s.", "r²SCAN+rVV10 single point, 7 runs: from 22 s (24 atoms, 12 k-points) to 4.3 min (72 atoms, 12 k-points) on 4 vCPUs, summing to 15 min.", "r²SCAN+rVV10 single point (72 atoms, 4 k-points, spin-polarised): 4 s on one H100 GPU.", "Together these used 78 vCPU-minutes and 18 s of an H100.", "Its runs, timed or not, include those on the perfect crystal."]}}